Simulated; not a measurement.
{"formula": "Sr2AlTaO6", "space_group": "Fm-3m", "property": "band gap", "method": {"name": "HSE06, without phonons or spin–orbit coupling, but for the values that name the coupling", "program": "dft", "known_error": "In our tests on 35 oxides of early transition metals to which it gave over 4 eV, HSE06's gap was always wider than the measured one, mostly an edge of absorption, by 1.0 eV on average."}, "notes": ["The change that spin–orbit coupling makes to the gap is from HSE06 made self-consistent with it."], "structure": {"cell": {"a": 7.787}, "sites": [["Sr", "8c", 0.25, 0.25, 0.25], ["Al", "4a", 0, 0, 0], ["Ta", "4b", 0.5, 0.5, 0.5], ["O", "24e", 0.2457, 0, 0]], "relaxed_in": "r²SCAN", "starting_structure": "a calculated one from the Materials Cloud three-dimensional crystals database, as copied in the data set Massive Atomic Diversity"}, "values": {"band_gap_eV": 5.23, "gap_type": "direct", "valence_top_at": "Γ", "conduction_bottom_at": "Γ", "least_direct_gap_eV": 5.23, "band_gap_with_spin_orbit_eV": 5.13, "least_direct_gap_with_spin_orbit_eV": 5.13}, "ground_state": {"method": "r²SCAN", "program": "dft", "energy_above_hull_meV_per_atom": 0, "band_gap_eV": 4.18, "band_gap_with_spin_orbit_eV": 4.07, "magnetic_order": "none"}, "run_times": {"this_property": ["HSE06 single point, 2 runs (10 atoms): 6 s (3×3×3 k-mesh) and 7 s (4×4×4 k-mesh) on 16 vCPUs (AMD EPYC).", "HSE06+SOC single point (10 atoms, 3×3×3 k-mesh): 16 s on 16 vCPUs (AMD EPYC).", "Together these used 7.7 vCPU-minutes."]}}